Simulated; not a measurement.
{"formula": "KBr", "space_group": "Fm-3m", "property": "relaxed structure and ground state", "method": {"name": "LAK", "program": "VASP 6.6.1", "in_general": "The crystal is relaxed with density functional theory in VASP, a plane-wave PAW code, using LAK, a meta-GGA functional, with spin. DFT starts from a learned potential's guess (PET-MAD or PET-OMat) where that lies near the starting structure, and from the starting structure too where the guess goes far. A few collinear magnetic orders are tried wherever a moment survives, and the relaxation keeps the starting symmetry unless such an order lowers it. All this is at 0 K, for perfectly ordered crystals, without zero-point energy, spin–orbit coupling, a Hubbard U or long-range dispersion forces. VASP gives the energies, forces and stresses, and our own optimiser moves the atoms and the cell, with the stress corrected for the finite cutoff."}, "structure": {"cell": {"a": 6.546}, "sites": [["K", "4a", 0, 0, 0], ["Br", "4b", 0.5, 0.5, 0.5]], "relaxed_in": "LAK", "starting_structure": "a measured one from the Crystallography Open Database", "before_relaxation": {"space_group": "Fm-3m", "cell": {"a": 6.585}, "sites": [["K", "4a", 0, 0, 0], ["Br", "4b", 0.5, 0.5, 0.5]]}}, "values": {"volume_Å3_per_atom": 35.06, "density_g_per_cm3": 2.82, "formation_energy_eV_per_atom": -1.995, "band_gap_eV": 5.07, "least_direct_gap_eV": 5.07, "magnetic_order": "none"}, "measured": ["Measured at an unlisted temperature: a = 6.600 Å (Wyckoff, Crystal Structures, volume 1, 1963; COD 9008650). The relaxed volume is 2.4% smaller.", "The calculation began from the structure of COD 9009734 (the Crystallography Open Database).", "That cell is probably in kX units, and so 0.2% too short, which makes its volume 0.6% too small."], "notes_on_the_results": {"notes": ["Relaxed KBr: space group Fm-3m, 2 atoms in the primitive cell, 35.06 Å³ per atom, 2.82 g/cm³", "Neighbours: K has 6 Br at 3.27 Å [KBr₆ octahedron]. Br has 6 K at 3.27 Å.", "Formation energy: −1.995 eV per atom, from bcc K (space group Im-3m) and solid Br₂ (space group Cmce).", "Magnetism: no moments survive from a start with parallel spins.", "Band gap (LAK): 5.07 eV, direct, at Γ."]}, "run_times": {"this_calculation": ["VASP, LAK single point (2 atoms, 4×4×4 k-mesh, spin-polarised, light settings): 13 s on 4 vCPUs (AMD EPYC).", "The learned potential PET-OMat, finite-difference Hessian to precondition DFT's relaxation, 2 runs (2 atoms): 9 to 10 s each on 4 vCPUs (AMD EPYC).", "VASP, LAK relaxation, 2 runs (2 atoms, 3 steps): 39 s (4×4×4 k-mesh) and 44 s (7×7×7 k-mesh) on 4 vCPUs (AMD EPYC).", "VASP, LAK single point with band energies (2 atoms, 5×5×5 k-mesh, bands at 49 k-points): 41 s on 4 vCPUs (AMD EPYC).", "Together these used 10 vCPU-minutes."]}}